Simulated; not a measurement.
{"formula": "Y6TeO12", "space_group": "R-3", "property": "barrier to an ion's migration", "of": {"ion": "Y", "charge": 3, "mechanism": "vacancy", "path": "the easiest"}, "method": {"name": "r²SCAN in a supercell, on paths from nudged elastic bands in the learned potential PET-MAD", "program": "The DFT code, with UPET 0.3.1 and ASE 3.30 for the paths", "known_error": ""}, "notes": ["The barrier is the least energy, above the lowest form of one isolated vacancy, at which the hops that were found join into an endless path. The energy to make the vacancy, its binding to other defects, and zero-point motion are left out.", "The supercell has 57 atoms and repeats every 9.3 Å, with the crystal's lattice held. The vacancy is made by removing Y³⁺, against a uniform background charge, so no polaron goes with it. A real vacancy may take a lower charge than that.", "The potential's own figures come from structures that the learned potential PET-MAD relaxed and DFT didn't. The potential was trained on r²SCAN, and has no notion of charge.", "Within one search, any second potential only recalculates the energies, with no atom moved, and its figures aren't given here.", "Fixed settings of the search for hops, unless a run says otherwise: BFGS relaxes the defect's forms to 0.015 eV/Å or for 150 steps, whichever comes first. Each hop is first relaxed halfway along, in up to 5 of the roomiest ways past the atoms in between. Only hops that may bear on a barrier, and a few more, get a band, by one of those ways. Another way gets one only if its middle lies below that band's top, so a lower way can be missed. A band starts with 5 to 9 images between its ends, and has springs of 1 eV/Å² and the improved tangent. FIRE moves it to 0.3 eV/Å or for 25 steps, and then, with its top image climbing and looser limits for the others, to 0.04 eV/Å or for 80 steps. A band that passes a resting place is split there. A top image that hasn't settled is then moved on its own, by BFGS. A hop is given up if its ends relax to other places, if over 0.12 eV/Å is left on its top image, or if an atom jumps over 2.2 Å between images. In a larger cell BFGS relaxes each form and saddle to 0.01 eV/Å or for 110 steps, with a saddle kept from moving along its unstable mode, or along its band if none is found. It counts as lost there if its fastest atom's distance to one of its 4 nearest neighbours changes by over 0.3 Å. Any band still running 120 minutes into the search is stopped, and so is any relaxation at 180 minutes.", "Fixed settings of the denser bands in PET-MAD: up to 12 hops that still have no saddle, and may decide the easiest path or the barrier that was asked for, get such bands from two starts, and keep the lower. Those have 7 to 35 images between their ends, whatever number the run has set, and springs of 5 eV/Å². FIRE moves them whole for up to 250 steps, and only then do their top images climb, by BFGS. They are given up 220 minutes into the search, and in this potential the search's other two limits on time are 180 minutes longer than usual.", "Fixed settings of DFT's correction of a hop: it takes up to 10 quasi-Newton steps, which start from the potential's force constants and move no atom over 0.2 Å. They end once the next is predicted to change the energy by under 0.02 eV, or 0.06 after the last that is allowed, and that change is added. A saddle whose first forces reach 0.15 eV/Å (rms) is also tested by a step off it, if any step is left.", "The values leave out spin–orbit coupling.", "The remaining notes are on the crystal's structure and ground state.", "The gap in r²SCAN is typically 20 to 30% too narrow, by our tests."], "caution": "Some of these results are doubtful; see the notes after them.", "structure": {"cell": {"a": 9.784, "c": 9.333}, "sites": [["Y", "18f", 0.0415, 0.2532, 0.6441], ["Te", "3a", 0, 0, 0], ["O", "18f", 0.0318, 0.2241, 0.4011], ["O", "18f", 0.0408, 0.185, 0.8888]], "relaxed_in": "r²SCAN", "starting_structure": "a calculated one from the Materials Project"}, "values": {"barrier_eV": 2.83, "path_crosses_the_crystal": "in all three directions", "hops_calculated_in_DFT": [{"between": "two Y sites", "length_Å": 3.99, "direction": "along ⟨1 −2 0⟩", "saddle_above_the_lowest_form_eV": 2.18}, {"between": "two Y sites", "length_Å": 3.6, "saddle_above_the_lowest_form_eV": 2.83}, {"between": "two Y sites", "length_Å": 3.54, "saddle_above_the_lowest_form_eV": 3.1}, {"between": "two Y sites", "length_Å": 3.63, "saddle_above_the_lowest_form_eV": 3.53}, {"between": "two Y sites", "length_Å": 4.13, "saddle_above_the_lowest_form_eV": 4.08}], "energy_above_the_lowest_form_eV": {"the plain vacancy": 0.0, "the form that turned up along a path": 3.83}, "neighbours_of_the_moving_ion": {"at_the_limiting_saddle": "3 O at 2.06 to 2.28 Å", "nearest_other_atom_there": "O at 2.56 Å", "nearest_O_there_had_they_not_moved": "1.69 to 2.14 Å", "nearest_O_when_it_is_on_its_lattice_site": "6 at 2.19 to 2.44 Å"}, "by_the_learned_potential_alone": {"barrier_without_size_correction_eV": null, "energies_along_the_limiting_hop_without_size_correction_eV": [1.15, 1.54, 2.38, 3.39, 3.77, 4.03, 3.22, 1.65, 1.15], "limiting_hop_bows_by_Å": 0.7}}, "ground_state": {"method": "r²SCAN", "program": "dft", "energy_above_hull_meV_per_atom": 0, "magnetic_order": "none"}, "notes_on_the_results": {"notes": ["As the potential relaxes it in this supercell, without DFT, the vacancy can rest in several forms. The lowest turned up only along one of the paths, and is on a single site. Another, which is 0.40 eV higher, is on a single site too, with the atoms round it relaxed differently. As DFT relaxed the plain vacancy, an atom moved 0.8 Å, so its energy may be another form's.", "The potential, which knows no charge, moves atoms of another element by over 0.7 Å, so DFT also started the charged vacancy without that move. The two starts ended differently for 1 of the 2 forms that were tested. At its last step, settled or not, the one without the move lay about as low as the lowest form in r²SCAN.", "The potential's figures are counted from its own lowest form, which it puts 0.40 eV below the one that is lowest in r²SCAN.", "The barrier isn't corrected for the strain between the defect and its periodic copies, which is often worth 0.1 eV. The potential's correction, from a cell of 171 atoms (13.5 Å), wasn't applied, since the potential misses r²SCAN's energy for a form or saddle here by over 0.2 eV. With the larger cell's energies, the potential's own barrier would go from 4.03 to 2.48 eV. No elastic band was run there, and its forms and saddles were only relaxed again, so one of them may have turned into another. By a sum over point charges, the charge's interaction with its copies makes the barrier too high by about 1.8 eV divided by the static permittivity, which wasn't calculated.", "On the potential's vacancy and saddle, r²SCAN found forces of 0.89 eV/Å (rms). Relaxing them in r²SCAN moved atoms by up to 0.80 Å. That took 10 steps for the vacancy and 3 steps for the saddle.", "The potential's own barrier has no value, since the top of a hop that may decide the barrier changes from 4.03 to 2.48 eV between supercells of 57 and 171 atoms. Taken as they stand, its energies give 4.03 eV in this supercell. The potential's own barrier is rough, as any over 3 eV is, since a potential learns few cells that are so squeezed.", "The search follows a limited number of forms and hops, and can miss a lower path. Of 6 candidate hops, all were followed to a saddle, and 1 of those proved to be several hops in a row."]}, "run_times": {"this_property": ["The learned potential PET-MAD, relaxations and nudged elastic bands for a vacancy's hops, then single points of the smaller cell in PET-OMat (56 atoms, at least 6 paths, minima and saddles relaxed again with 170 atoms): 15 min on 16 vCPUs (AMD EPYC).", "The learned potential PET-MAD, finite-difference Hessian to precondition DFT's steps, 9 runs (56 atoms): 34 to 80 s each on 4 vCPUs, summing to 7.4 min.", "r²SCAN single point, 3 runs (56 atoms, 1 k-point, charged cell): 15 to 16 s each on 4 vCPUs (AMD EPYC), summing to 47 s.", "r²SCAN single point, 60 runs (56 atoms, 1 k-point, charged cell): 10 to 18 s each on 4 vCPUs (AMD EPYC), summing to 13 min.", "Together these used 5.3 vCPU-hours."]}}